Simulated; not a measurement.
{"formula": "Ba2SiO4", "space_group": "Pnma", "property": "dielectric response", "method": {"name": "r²SCAN perturbation theory, at 0 K", "program": "dft", "known_error": "In our tests against measurements, in r²SCAN, electronic permittivities of main-group and closed-shell compounds were typically 4% too high (65 crystals), and static ones under 20 were 4% off (85, mostly measured at room temperature)."}, "notes": ["The indices and the reflectance, at normal incidence, hold well below the gap and above the vibrations, and the polarisability is by Clausius and Mossotti's relation. A single permittivity is a mean over directions, and the single index and the reflectance follow from the mean electronic permittivity. The principal indices are listed lowest first, and the birefringence is their spread.", "Tensors have x along a and y in the plane of a and b, and a Born tensor is that of the atom at its site's listed position, with a row for each direction of the field. An element's sites are numbered in the structure's order.", "The listed frequencies are harmonic, at Γ and transverse, with each degenerate set given once. Stability away from Γ wasn't calculated.", "The remaining notes are on the crystal's structure and ground state.", "The gap in r²SCAN is typically 20 to 30% too narrow, by our tests."], "values": {"static_permittivity": 16.0, "electronic_permittivity": 3.35, "ionic_permittivity": 12.6, "refractive_index": 1.83, "principal_refractive_indices": [1.819, 1.82, 1.848], "birefringence": 0.029, "reflectance_below_the_gap": 0.086, "electronic_polarisability_Å3_per_formula_unit": 11.7, "static_permittivity_tensor": [[12.5, 0, 0], [0, 18.2, 0], [0, 0, 17.2]], "electronic_permittivity_tensor": [[3.42, 0, 0], [0, 3.31, 0], [0, 0, 3.31]], "born_charges_e": [{"site": "Ba1", "mean": 2.73, "tensor": [[2.84, 0, -0.06], [0, 2.55, 0], [-0.08, 0, 2.8]]}, {"site": "Ba2", "mean": 2.75, "tensor": [[2.97, 0, -0.03], [0, 2.7, 0], [0.02, 0, 2.57]]}, {"site": "Si", "mean": 2.86, "tensor": [[2.95, 0, 0.01], [0, 2.96, 0], [0.02, 0, 2.68]]}, {"site": "O1", "mean": -2.11, "tensor": [[-1.97, 0, -0.2], [0, -1.88, 0], [-0.18, 0, -2.47]]}, {"site": "O2", "mean": -2.05, "tensor": [[-2.82, 0, 0.04], [0, -1.64, 0], [0.02, 0, -1.69]]}, {"site": "O3", "mean": -2.09, "tensor": [[-1.98, -0.19, 0.13], [-0.21, -2.34, 0.34], [0.12, 0.35, -1.94]]}], "infrared_active_frequencies_cm-1": [58, 73, 85, 99, 100, 111, 112, 130, 150, 156, 159, 172, 173, 194, 208, 239, 344, 358, 388, 481, 484, 494, 500, 504, 824, 824, 872, 894, 907, 920, 930], "permittivity_that_each_adds": [0.71, 0.18, 1.35, 1.43, 0.5, 0.01, 0.18, 2.21, 0.95, 0.68, 0.43, 1.56, 0.66, 0.75, 0.19, 0.07, 0.0, 0.0, 0.0, 0.07, 0.09, 0.06, 0.05, 0.01, 0.02, 0.0, 0.13, 0.16, 0.16, 0.0, 0.0], "other_optical_frequencies_cm-1": [48, 58, 64, 65, 70, 81, 82, 84, 87, 90, 97, 98, 108, 118, 127, 132, 146, 146, 148, 155, 159, 166, 174, 179, 185, 192, 194, 204, 235, 341, 343, 358, 361, 365, 481, 485, 490, 493, 495, 518, 532, 823, 826, 861, 869, 894, 895, 896, 914, 933], "highest_polar_longitudinal_frequency_cm-1": 979}, "measured": ["Measured: highest zone-centre phonon 910 cm⁻¹ (powder, Raman).", "Measured: refractive index 1.83 (at 589 nm, greatest principal value, immersion).", "Measured: refractive index 1.81 (at 589 nm, least principal value).", "Measured: refractive index 1.81 (at 589 nm, least principal value, immersion)."], "structure": {"cell": {"a": 7.521, "b": 5.802, "c": 10.257}, "sites": [["Ba", "4c", 0.0086, 0.25, 0.1943], ["Ba", "4c", 0.339, 0.25, 0.9155], ["Si", "4c", 0.272, 0.25, 0.5794], ["O", "4c", 0.1941, 0.25, 0.4291], ["O", "4c", 0.4885, 0.25, 0.584], ["O", "8d", 0.1928, 0.0189, 0.6498]], "relaxed_in": "r²SCAN", "starting_structure": "a guess, made by putting other elements into another crystal's structure, and relaxing or resizing it with learned potentials"}, "ground_state": {"method": "r²SCAN", "program": "dft", "energy_above_hull_meV_per_atom": 0, "magnetic_order": "none"}, "notes_on_the_results": {"notes": ["Of the 12.6 that the ions add to the mean permittivity, 2.21 comes from the vibration at 130 cm⁻¹ (kinetic energy 79% O and 13% Ba), 1.56 from that at 172 cm⁻¹ (73% O, 16% Ba and 10% Si) and 1.43 from that at 99 cm⁻¹ (79% Ba and 15% O). The lowest vibration that adds 0.1 or more is at 58 cm⁻¹ (80% Ba and 14% O), and adds 0.71. The polar vibrations' mean frequency, weighted by what each adds and taken over inverse squares, is 115 cm⁻¹.", "The lowest optical vibration's kinetic energy is 67% Ba and 29% O, and the highest one's 54% O and 46% Si.", "The structure's symmetry forbids piezoelectricity.", "The remaining notes are on the crystal's structure and ground state.", "The crystal's relaxation began in space group P2_1/c with 28 atoms in the primitive cell, and ended within 0.03 Å of the higher symmetry of space group Pnma."]}, "run_times": {"this_property": ["r²SCAN DFPT Γ-point phonons, permittivity and Born charges with their ground state (28 atoms, 24 k-points, further k-points of its own for the field's response): 71 s on 16 vCPUs (AMD EPYC)."]}}